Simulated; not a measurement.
{"formula": "K4Ce3ThS8", "space_group": "R-3m", "property": "band gap", "method": {"name": "HSE06, without phonons or spin–orbit coupling", "program": "dft", "known_error": "In our tests HSE06 left no gap in two magnets that are measured to have one of about 1 eV or more."}, "notes": ["The calculation keeps the crystal's symmetry, so it could miss a gap that needs orbitals or charges to order, or atoms to pair.", "The remaining notes are on the crystal's structure and ground state.", "r²SCAN leaves the 4f electron of trivalent Ce at the Fermi level, which can make an insulator a metal. A partly filled 4f shell has several states in r²SCAN, and a calculation can end in one that is up to 0.1 eV per atom above the lowest.", "r²SCAN+rVV10 can give a metal moments that are too large, or that the real one lacks, and can choose the wrong order."], "values": {"band_gap_eV": 0.0}, "structure": {"cell": {"a": 8.389, "c": 21.801}, "sites": [["K", "3a", 0, 0, 0], ["K", "9e", 0.5, 0, 0], ["Ce", "9d", 0.5, 0, 0.5], ["Th", "3b", 0, 0, 0.5], ["S", "6c", 0, 0, 0.2376], ["S", "18h", 0.1628, 0.8372, 0.5707]], "relaxed_in": "r²SCAN+rVV10", "starting_structure": "a calculated one from the Alexandria database"}, "ground_state": {"method": "r²SCAN+rVV10", "program": "dft", "energy_above_hull_meV_per_atom": 19, "band_gap_eV": 0.0, "band_gap_with_spin_orbit_eV": 0.0, "magnetic_order": "ferromagnetic", "kind_of_order_is_decided_in_this_method": false}, "notes_on_the_results": {"notes": ["It isn't counted as a half-metal in HSE06: the minority spin has a gap of 3.46 eV, but the Fermi level lies at or beyond its upper edge.", "The remaining notes are on the crystal's structure and ground state.", "The ground state's Fermi level lies about 0.4 eV above a gap of about 0.4 eV, with 1 electron between them for every 16 atoms."]}, "run_times": {"this_property": ["HSE06 single point with band energies, 2 runs (16 atoms, 36 k-points, bands at 9 k-points, spin-polarised): 5.7 to 6.9 min each on 32 vCPUs.", "PBEsol+U single point, with its SCF unconverged, 2 runs (16 atoms, 9 k-points, spin-polarised): 6.7 to 7.3 min each on 4 vCPUs (Intel Xeon).", "PBEsol+U single point (16 atoms, 9 k-points, spin-polarised): 53 s on 16 vCPUs (Intel Xeon).", "PBEsol+U single point (16 atoms, 9 k-points, spin-polarised): 26 s on 4 vCPUs (Intel Xeon).", "PBEsol+U search for the lowest filling of the orbitals (16 atoms, 9 k-points, spin-polarised, light settings): 70 s on 4 vCPUs (Intel Xeon).", "Together these used 8.0 vCPU-hours."]}}